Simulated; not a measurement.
{"formula": "Ba2Sr3CaMg2Si4O16", "space_group": "P3m1", "property": "elastic stiffness", "method": {"name": "r²SCAN, from the stresses under strains of about 1% with the atoms relaxed, at 0 K", "program": "dft", "known_error": "In our tests of r²SCAN on semiconductors and insulators without moments, the bulk modulus was typically 6% from the measured one (167 crystals), and the shear modulus 4%, mostly too high (57)."}, "notes": ["The constants are the independent ones, in Voigt's notation, with x along a and y in the plane of a and b.", "The first three moduli are a polycrystal's, as Hill's means of Reuss's and Voigt's bounds, and they give the sound speeds and the Debye temperature. The hydrostatic bulk modulus is a single crystal's, in the limit of zero pressure. The minimum conductivity is Cahill's estimate of what vibrations alone would carry in the same solid fully disordered, at high temperature, and isn't the crystal's.", "An elastically stable crystal can still have unstable vibrations.", "The remaining notes are on the crystal's structure and ground state.", "The gap in r²SCAN is typically 20 to 30% too narrow, by our tests."], "structure": {"cell": {"a": 5.48, "c": 13.924}, "sites": [["Ba", "1a", 0, 0, 0], ["Ba", "1a", 0, 0, 0.4973], ["Sr", "1b", "1/3", "2/3", 0.1703], ["Sr", "1b", "1/3", "2/3", 0.6682], ["Sr", "1c", "2/3", "1/3", 0.8289], ["Ca", "1c", "2/3", "1/3", 0.3314], ["Mg", "1a", 0, 0, 0.2506], ["Mg", "1a", 0, 0, 0.7471], ["Si", "1b", "1/3", "2/3", 0.3853], ["Si", "1b", "1/3", "2/3", 0.8843], ["Si", "1c", "2/3", "1/3", 0.1157], ["Si", "1c", "2/3", "1/3", 0.6093], ["O", "1b", "1/3", "2/3", 0.5], ["O", "1b", "1/3", "2/3", 0.9991], ["O", "1c", "2/3", "1/3", 0.0006], ["O", "1c", "2/3", "1/3", 0.4935], ["O", "3d", 0.175, 0.825, 0.3382], ["O", "3d", 0.1748, 0.8252, 0.8369], ["O", "3d", 0.8248, 0.1752, 0.163], ["O", "3d", 0.8248, 0.1752, 0.6573]], "relaxed_in": "r²SCAN", "starting_structure": "a calculated one from the Materials Project"}, "values": {"bulk_modulus_GPa": 111, "shear_modulus_GPa": 65.9, "young_modulus_GPa": 165, "poisson_ratio": 0.25, "elastically_stable": true, "elastic_constants_GPa": {"C11": 194, "C12": 73.2, "C13": 49.8, "C33": 270, "C44": 57.9, "C14": -4.4}, "density_g_per_cm3": 4.56, "hydrostatic_bulk_modulus_GPa": 111, "bulk_modulus_bounds_GPa": [111, 112], "shear_modulus_bounds_GPa": [64.1, 67.7], "universal_anisotropy_index": 0.28, "bulk_over_shear_modulus": 1.69, "young_moduli_along_x_y_z_GPa": [162, 162, 251], "linear_compressibilities_along_x_y_z_per_TPa": [3.27, 3.27, 2.5], "longitudinal_sound_speed_km_per_s": 6.6, "transverse_sound_speed_km_per_s": 3.8, "mean_sound_speed_km_per_s": 4.22, "debye_temperature_K": 535, "minimum_lattice_thermal_conductivity_W_per_m_K": 1.4}, "ground_state": {"method": "r²SCAN", "program": "dft", "energy_above_hull_meV_per_atom": 7, "magnetic_order": "none"}, "run_times": {"this_property": ["r²SCAN relaxation in a fixed cell for the elastic constants, 5 runs (28 atoms, 81 k-points): from 12 s (4 steps) to 67 s (8 steps) on 16 vCPUs (AMD EPYC), summing to 4.0 min."]}}